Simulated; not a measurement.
{"series": "Core levels after adsorption of SF4 on the close-packed faces of bare metals", "what_changes": "the metal", "about": "These values are gathered from the members' own records, and the series may have further members that aren't given here. A pair of members is compared in the methods that have both. The methods disagree on it if two put it in opposite orders, each by more than any stated margin, and it's otherwise too close to tell if one is within that margin. Signs are counted likewise. A percentage is null where the mean size is within the margin. Agreement between methods doesn't show that they're right.", "quantities": [{"quantity": "S 2p3/2 binding energy from the Fermi level, in eV", "methods_and_checks": ["Plane-wave PAW DFT in VASP 6.6.1, as the difference of total energies with and without a core hole, corrected on a surface for the hole's periodic images. Each functional takes the same structure, which r²SCAN+rVV10 in our DFT code relaxed, mostly from a learned potential's proposal. Each element's binding energies are tied to one measured line, so the functionals' agreement on their size shows little, and it's their changes between members that test them. The runs have a frozen core, and on our test molecules r²SCAN's 2p shifts of Al, Si, P and S were on average 6 to 7% larger than all-electron PySCF's, by up to 0.6 eV, and some metals' were off by as large a share or more. A small shift whose initial- and final-state parts nearly cancel can be off by a larger one. A member with unlike atoms of an element gives the sort that its note names. Unless the quantity names an element, that atom can be of another element from one member to the next, as the one that binds comes first. Outside metals each face has its own zero, its vacuum level, so a change of binding energy between faces includes that of their potentials, and spectra wouldn't show it as it stands. Members can differ in their site and coverage, and their own records have the known errors."], "members": [{"member": "bare Cu(111)", "note": "2p3/2 of S in SF4, bonded to 4 F, and to Cu of the surface; its sort is unchecked against measurements", "r²SCAN": 167.87, "RPBE": 167.68, "PBEsol": 167.68}, {"member": "bare Ru(0001)", "note": "2p3/2 of S in SF4, bonded to 4 F, and to 2 Ru of the surface; its sort is unchecked against measurements", "r²SCAN": 166.39, "RPBE": 166.27, "PBEsol": 166.26}, {"member": "bare Rh(111)", "note": "2p3/2 of S in SF4, bonded to 4 F, and to 2 Rh of the surface; its sort is unchecked against measurements", "r²SCAN": 166.8, "RPBE": 166.66, "PBEsol": 166.63}, {"member": "bare Ir(111)", "note": "2p3/2 of S in SF4, bonded to 4 F, and to Ir of the surface; its sort is unchecked against measurements", "r²SCAN": 168.41, "RPBE": 168.14, "PBEsol": 168.09}], "agreement": {"margin": 0.1, "all methods": {"on_each_member's_sign": {"agree": 4, "disagree": 0}, "on_each_pair's_order": {"agree": 6, "disagree": 0}}, "RPBE against r²SCAN": {"on_each_member's_sign": {"agree": 4, "disagree": 0}, "on_each_pair's_order": {"agree": 6, "disagree": 0}, "mean_difference": -0.18, "mean_absolute_difference_as_percent_of_the_mean_size": 0.1, "mean_absolute_difference_in_changes_between_members_as_percent_of_their_mean_size": 7.0}, "PBEsol against r²SCAN": {"on_each_member's_sign": {"agree": 4, "disagree": 0}, "on_each_pair's_order": {"agree": 6, "disagree": 0}, "mean_difference": -0.203, "mean_absolute_difference_as_percent_of_the_mean_size": 0.1, "mean_absolute_difference_in_changes_between_members_as_percent_of_their_mean_size": 8.3}}}, {"quantity": "shift from free SF4's S bonded to 4 F, in eV", "methods_and_checks": ["Plane-wave PAW DFT in VASP 6.6.1, as the difference of total energies with and without a core hole, corrected on a surface for the hole's periodic images. Each functional takes the same structure, which r²SCAN+rVV10 in our DFT code relaxed, mostly from a learned potential's proposal. Each element's binding energies are tied to one measured line, so the functionals' agreement on their size shows little, and it's their changes between members that test them. The runs have a frozen core, and on our test molecules r²SCAN's 2p shifts of Al, Si, P and S were on average 6 to 7% larger than all-electron PySCF's, by up to 0.6 eV, and some metals' were off by as large a share or more. A small shift whose initial- and final-state parts nearly cancel can be off by a larger one. A member with unlike atoms of an element gives the sort that its note names. Unless the quantity names an element, that atom can be of another element from one member to the next, as the one that binds comes first. Outside metals each face has its own zero, its vacuum level, so a change of binding energy between faces includes that of their potentials, and spectra wouldn't show it as it stands. Members can differ in their site and coverage, and their own records have the known errors."], "members": [{"member": "bare Cu(111)", "note": "2p3/2 of S in SF4, bonded to 4 F, and to Cu of the surface; counted from free SF4's S bonded to 4 F; its sort is unchecked against measurements", "r²SCAN": -4.68, "RPBE": -4.71, "PBEsol": -4.45}, {"member": "bare Ru(0001)", "note": "2p3/2 of S in SF4, bonded to 4 F, and to 2 Ru of the surface; counted from free SF4's S bonded to 4 F; its sort is unchecked against measurements", "r²SCAN": -5.97, "RPBE": -5.86, "PBEsol": -5.61}, {"member": "bare Rh(111)", "note": "2p3/2 of S in SF4, bonded to 4 F, and to 2 Rh of the surface; counted from free SF4's S bonded to 4 F; its sort is unchecked against measurements", "r²SCAN": -5.47, "RPBE": -5.37, "PBEsol": -5.13}, {"member": "bare Ir(111)", "note": "2p3/2 of S in SF4, bonded to 4 F, and to Ir of the surface; counted from free SF4's S bonded to 4 F; its sort is unchecked against measurements", "r²SCAN": -3.43, "RPBE": -3.5, "PBEsol": -3.31}], "agreement": {"margin": 0.1, "all methods": {"on_each_member's_sign": {"agree": 4, "disagree": 0}, "on_each_pair's_order": {"agree": 6, "disagree": 0}}, "RPBE against r²SCAN": {"on_each_member's_sign": {"agree": 4, "disagree": 0}, "on_each_pair's_order": {"agree": 6, "disagree": 0}, "mean_difference": 0.0275, "mean_absolute_difference_as_percent_of_the_mean_size": 1.6, "mean_absolute_difference_in_changes_between_members_as_percent_of_their_mean_size": 8.0}, "PBEsol against r²SCAN": {"on_each_member's_sign": {"agree": 4, "disagree": 0}, "on_each_pair's_order": {"agree": 6, "disagree": 0}, "mean_difference": 0.262, "mean_absolute_difference_as_percent_of_the_mean_size": 5.4, "mean_absolute_difference_in_changes_between_members_as_percent_of_their_mean_size": 9.9}}}, {"quantity": "F 1s binding energy from the Fermi level, in eV", "methods_and_checks": ["Plane-wave PAW DFT in VASP 6.6.1, as the difference of total energies with and without a core hole, corrected on a surface for the hole's periodic images. Each functional takes the same structure, which r²SCAN+rVV10 in our DFT code relaxed, mostly from a learned potential's proposal. Each element's binding energies are tied to one measured line, so the functionals' agreement on their size shows little, and it's their changes between members that test them. The runs have a frozen core, and on our test molecules r²SCAN's 2p shifts of Al, Si, P and S were on average 6 to 7% larger than all-electron PySCF's, by up to 0.6 eV, and some metals' were off by as large a share or more. A small shift whose initial- and final-state parts nearly cancel can be off by a larger one. A member with unlike atoms of an element gives the sort that its note names. Unless the quantity names an element, that atom can be of another element from one member to the next, as the one that binds comes first. Outside metals each face has its own zero, its vacuum level, so a change of binding energy between faces includes that of their potentials, and spectra wouldn't show it as it stands. Members can differ in their site and coverage, and their own records have the known errors."], "members": [{"member": "bare Cu(111)", "note": "1s of F in SF4, bonded to S; the mean of 2 at 685.01 and 2 at 686.51 in r²SCAN; its sort is unchecked against measurements", "r²SCAN": 685.76, "RPBE": 685.64, "PBEsol": 685.69}, {"member": "bare Ru(0001)", "note": "1s of F in SF4, bonded to S, and to Ru of the surface; its sort is unchecked against measurements", "r²SCAN": 683.82, "RPBE": 683.77, "PBEsol": 683.87}, {"member": "bare Rh(111)", "note": "1s of F in SF4, bonded to S, and to Rh of the surface; its sort is unchecked against measurements", "r²SCAN": 683.95, "RPBE": 683.87, "PBEsol": 683.94}, {"member": "bare Ir(111)", "note": "1s of F in SF4, bonded to S; the mean of 2 at 684.75 and 2 at 686.42 in r²SCAN; its sort is unchecked against measurements", "r²SCAN": 685.58, "RPBE": 685.44, "PBEsol": 685.48}], "agreement": {"margin": 0.1, "all methods": {"on_each_member's_sign": {"agree": 4, "disagree": 0}, "on_each_pair's_order": {"agree": 5, "disagree": 0, "too_close_to_tell": 1}}, "RPBE against r²SCAN": {"on_each_member's_sign": {"agree": 4, "disagree": 0}, "on_each_pair's_order": {"agree": 5, "disagree": 0, "too_close_to_tell": 1}, "mean_difference": -0.0975, "mean_absolute_difference_as_percent_of_the_mean_size": 0.0, "mean_absolute_difference_in_changes_between_members_as_percent_of_their_mean_size": 4.2}, "PBEsol against r²SCAN": {"on_each_member's_sign": {"agree": 4, "disagree": 0}, "on_each_pair's_order": {"agree": 5, "disagree": 0, "too_close_to_tell": 1}, "mean_difference": -0.0325, "mean_absolute_difference_as_percent_of_the_mean_size": 0.0, "mean_absolute_difference_in_changes_between_members_as_percent_of_their_mean_size": 6.8}}}, {"quantity": "shift from free SF4's F bonded to S, in eV", "methods_and_checks": ["Plane-wave PAW DFT in VASP 6.6.1, as the difference of total energies with and without a core hole, corrected on a surface for the hole's periodic images. Each functional takes the same structure, which r²SCAN+rVV10 in our DFT code relaxed, mostly from a learned potential's proposal. Each element's binding energies are tied to one measured line, so the functionals' agreement on their size shows little, and it's their changes between members that test them. The runs have a frozen core, and on our test molecules r²SCAN's 2p shifts of Al, Si, P and S were on average 6 to 7% larger than all-electron PySCF's, by up to 0.6 eV, and some metals' were off by as large a share or more. A small shift whose initial- and final-state parts nearly cancel can be off by a larger one. A member with unlike atoms of an element gives the sort that its note names. Unless the quantity names an element, that atom can be of another element from one member to the next, as the one that binds comes first. Outside metals each face has its own zero, its vacuum level, so a change of binding energy between faces includes that of their potentials, and spectra wouldn't show it as it stands. Members can differ in their site and coverage, and their own records have the known errors."], "members": [{"member": "bare Cu(111)", "note": "1s of F in SF4, bonded to S; the mean of 2 at -2.94 and 2 at -3.71 in r²SCAN; counted from free SF4's F bonded to S (the mean of 2 such atoms, at 692.80 eV in r²SCAN) and free SF4's F bonded to S (the mean of 2 such atoms, at 695.08 eV in r²SCAN); its sort is unchecked against measurements", "r²SCAN": -3.33, "RPBE": -3.46, "PBEsol": -3.28}, {"member": "bare Ru(0001)", "note": "1s of F in SF4, bonded to S, and to Ru of the surface; counted from free SF4's F bonded to S (the mean of 2 such atoms, at 692.80 eV in r²SCAN); its sort is unchecked against measurements", "r²SCAN": -3.93, "RPBE": -3.99, "PBEsol": -3.77}, {"member": "bare Rh(111)", "note": "1s of F in SF4, bonded to S, and to Rh of the surface; counted from free SF4's F bonded to S (the mean of 2 such atoms, at 692.80 eV in r²SCAN); its sort is unchecked against measurements", "r²SCAN": -3.72, "RPBE": -3.79, "PBEsol": -3.58}, {"member": "bare Ir(111)", "note": "1s of F in SF4, bonded to S; the mean of 2 at -2.48 and 2 at -3.10 in r²SCAN; counted from free SF4's F bonded to S (the mean of 2 such atoms, at 692.80 eV in r²SCAN) and free SF4's F bonded to S (the mean of 2 such atoms, at 695.08 eV in r²SCAN); its sort is unchecked against measurements", "r²SCAN": -2.79, "RPBE": -2.91, "PBEsol": -2.76}], "agreement": {"margin": 0.1, "all methods": {"on_each_member's_sign": {"agree": 4, "disagree": 0}, "on_each_pair's_order": {"agree": 6, "disagree": 0}}, "RPBE against r²SCAN": {"on_each_member's_sign": {"agree": 4, "disagree": 0}, "on_each_pair's_order": {"agree": 6, "disagree": 0}, "mean_difference": -0.095, "mean_absolute_difference_as_percent_of_the_mean_size": 2.8, "mean_absolute_difference_in_changes_between_members_as_percent_of_their_mean_size": 6.8}, "PBEsol against r²SCAN": {"on_each_member's_sign": {"agree": 4, "disagree": 0}, "on_each_pair's_order": {"agree": 6, "disagree": 0}, "mean_difference": 0.095, "mean_absolute_difference_as_percent_of_the_mean_size": 2.8, "mean_absolute_difference_in_changes_between_members_as_percent_of_their_mean_size": 12.6}}}, {"quantity": "shift from the substrate's own line, of a surface atom that the species has changed, in eV", "methods_and_checks": ["Plane-wave PAW DFT in VASP 6.6.1, as the difference of total energies with and without a core hole, corrected on a surface for the hole's periodic images. Each functional takes the same structure, which r²SCAN+rVV10 in our DFT code relaxed, mostly from a learned potential's proposal. Each element's binding energies are tied to one measured line, so the functionals' agreement on their size shows little, and it's their changes between members that test them. The runs have a frozen core, and on our test molecules r²SCAN's 2p shifts of Al, Si, P and S were on average 6 to 7% larger than all-electron PySCF's, by up to 0.6 eV, and some metals' were off by as large a share or more. A small shift whose initial- and final-state parts nearly cancel can be off by a larger one. A member with unlike atoms of an element gives the sort that its note names. Unless the quantity names an element, that atom can be of another element from one member to the next, as the one that binds comes first. Outside metals each face has its own zero, its vacuum level, so a change of binding energy between faces includes that of their potentials, and spectra wouldn't show it as it stands. Members can differ in their site and coverage, and their own records have the known errors."], "members": [{"member": "bare Cu(111)", "note": "2p3/2 of surface Cu bonded to 9 Cu, and to S of the species; its sort is unchecked against measurements", "r²SCAN": 0.21, "RPBE": 0.2, "PBEsol": 0.2}, {"member": "bare Ru(0001)", "note": "3d5/2 of surface Ru bonded to 9 Ru, and to F of the species; its sort is unchecked against measurements", "r²SCAN": -0.2, "RPBE": -0.2, "PBEsol": -0.17}, {"member": "bare Rh(111)", "note": "3d5/2 of surface Rh bonded to 9 Rh, and to F of the species; its sort is unchecked against measurements", "r²SCAN": -0.3, "RPBE": -0.32, "PBEsol": -0.31}, {"member": "bare Ir(111)", "note": "4f7/2 of surface Ir bonded to 9 Ir, and to S of the species; its sort is unchecked against measurements", "r²SCAN": 0.01, "RPBE": -0.03, "PBEsol": -0.03}], "agreement": {"margin": 0.1, "all methods": {"on_each_member's_sign": {"agree": 3, "disagree": 0, "too_close_to_tell": 1}, "on_each_pair's_order": {"agree": 5, "disagree": 0, "too_close_to_tell": 1}}, "RPBE against r²SCAN": {"on_each_member's_sign": {"agree": 3, "disagree": 0, "too_close_to_tell": 1}, "on_each_pair's_order": {"agree": 5, "disagree": 0, "too_close_to_tell": 1}, "mean_difference": -0.0175, "mean_absolute_difference_as_percent_of_the_mean_size": 9.7, "mean_absolute_difference_in_changes_between_members_as_percent_of_their_mean_size": 7.5}, "PBEsol against r²SCAN": {"on_each_member's_sign": {"agree": 3, "disagree": 0, "too_close_to_tell": 1}, "on_each_pair's_order": {"agree": 5, "disagree": 0, "too_close_to_tell": 1}, "mean_difference": -0.0075, "mean_absolute_difference_as_percent_of_the_mean_size": 12.5, "mean_absolute_difference_in_changes_between_members_as_percent_of_their_mean_size": 12.1}}}]}